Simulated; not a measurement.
{"formula": "LiTlCrO4", "space_group": "P6_3", "property": "spin–orbit splittings at the band edges", "method": {"name": "r²SCAN with spin–orbit coupling", "program": "dft", "known_error": "In our tests on 11 semiconductors with no atom heavier than tellurium, r²SCAN's split-off energies were typically 5% under the measured ones (in Carrier and Wei, arXiv:cond-mat/0403409), while its gaps are usually too narrow, and its spin splittings have had only one test against measurement (Sakano et al., arXiv:1205.3005)."}, "notes": ["The bands, and so the gap, were made self-consistent with spin–orbit coupling, with no atom moved.", "The remaining notes are on the crystal's structure and ground state.", "In a chromate or an alkali metal's vanadate, the gap in r²SCAN can be too wide, as four were by 15 to 23% in our tests."], "values": {"r²SCAN_gap_without_the_coupling_eV": 2.86, "r²SCAN_gap_with_the_coupling_eV": 2.84, "valence_top_at": "K", "conduction_bottom_at": "M", "valence_spin_splitting_meV": 0, "conduction_spin_splitting_meV": 0, "conduction_spin_splitting_coefficient_α_eV_Å": 0.06}, "structure": {"cell": {"a": 5.331, "c": 9.11}, "sites": [["Li", "2b", "1/3", "2/3", 0], ["Tl", "2a", 0, 0, 0.1651], ["Cr", "2b", "1/3", "2/3", 0.3911], ["O", "2b", "1/3", "2/3", 0.211], ["O", "6c", 0.0385, 0.6597, 0.4497]], "relaxed_in": "r²SCAN", "starting_structure": "a guess, made by putting other elements into another crystal's structure, and relaxing or resizing it with learned potentials"}, "ground_state": {"method": "r²SCAN", "program": "dft", "energy_above_hull_meV_per_atom": 0, "magnetic_order": "none"}, "notes_on_the_results": {"notes": ["Without the coupling, neither edge is a threefold level that lies clear of the other bands, so no split-off energy is given.", "Spins at the valence edge: the band's two branches lie within 1 meV of each other. The edge is a valley away from the k-points at which time reversal makes them meet, so it has no linear coefficient.", "Spins at the conduction edge: the band's two branches lie within 1 meV of each other. Near M they part by 2αk, with a linear coefficient α of 0.06 eV Å along [0 0 1], under 0.05 roughly along [1 0 0], and next to nothing at right angles to both. The spins turn the opposite way to k as k goes round the point, in Dresselhaus's pattern. Their component along any one axis makes up at most 72% of their squared length, with each direction of k weighted by its splitting squared. Rashba's pattern makes up 5% of the spins' squared length, with the same weights."]}, "run_times": {"this_property": ["r²SCAN+SOC single point with band energies (14 atoms, 75 k-points, with a search for the band edges over many further k-points): 26 s on 16 vCPUs (Intel Xeon)."]}}